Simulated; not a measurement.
{"formula": "CdC2O4", "space_group": "P2_1/c", "property": "band gap under pressure", "method": {"name": "r²SCAN, from cells of slightly less and more volume with the shape and atoms relaxed, at 0 K", "program": "dft", "known_error": "In our tests of r²SCAN on nine mostly stiff crystals without moments, the gap's dE/d ln V was on average 1.0 eV from the measured one and its dE/dP 7 meV per GPa, though a soft crystal's error per GPa can be many times that."}, "notes": ["The remaining notes are on the crystal's structure and ground state.", "The gap in r²SCAN is typically 20 to 30% too narrow, by our tests."], "caution": "Some of these results are doubtful; see the notes after them.", "structure": {"cell": {"a": 5.829, "b": 5.295, "c": 6.356, "beta": 122.77}, "sites": [["Cd", "2a", 0, 0, 0], ["C", "4e", 0.4552, 0.1209, 0.5382], ["O", "4e", 0.2121, 0.1941, 0.3909], ["O", "4e", 0.3741, 0.7284, 0.7625]], "relaxed_in": "r²SCAN", "starting_structure": "a measured one from the Crystallography Open Database"}, "values": {"gap_slope_with_pressure_meV_per_GPa": -25.4, "gap_slope_with_log_volume_eV": 1.06, "least_direct_gap_slope_with_log_volume_eV": 0.92, "hydrostatic_bulk_modulus_GPa": 41.7}, "ground_state": {"method": "r²SCAN", "program": "dft", "energy_above_hull_meV_per_atom": 86, "band_gap_eV": 3.83, "magnetic_order": "none"}, "notes_on_the_results": {"notes": ["With 2% less and more volume (steps of 0.02 in ln V), and the shape and atoms relaxed, the pressure changes by +0.89 and −0.77 GPa, which is a bulk modulus of 41.7 GPa. Each 1% of volume changes a by 0.32%, b by 0.48% and c by 0.47%, and the angles too.", "The r²SCAN gap changes by −20 meV when squeezed and by +23 meV when stretched, so dE/d ln V is 1.06 eV and dE/dP is −25.4 meV per GPa.", "The least direct gap changes by −18 meV when squeezed and by +18 meV when stretched, so its dE/d ln V is 0.92 eV and its dE/dP is −22.1 meV per GPa.", "A slope of under 1 eV in the volume is within the method's error, so even its sign is unsure."]}, "run_times": {"this_property": ["r²SCAN relaxation in a fixed cell, 9 runs (14 atoms, 252 k-points): from 12 s (3 steps) to 16 s (5 steps) on 16 vCPUs (AMD EPYC), summing to 2.0 min.", "r²SCAN single point with band energies, 3 runs (14 atoms, 64 k-points, bands at 76 k-points): 19 to 20 s each on 4 vCPUs (AMD EPYC), summing to 58 s.", "Together these used 36 vCPU-minutes."]}}